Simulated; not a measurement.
{"fragment": "H", "formula": "H", "covered_by": "(EtCp)*, 3 in the cell, or 1.9 a nm²", "abbreviations": {"EtCp": "ethylcyclopentadienyl, C7H9"}, "face": "Ir(111)", "about": "Part of a network of reactions for the thermal atomic layer deposition of Ir on itself. The slab was cut from the crystal at rev-vdW-DF2's lattice (a = 3.859 Å), and is 11.1 Å thick, with its lowest 67% of atoms held. In rev-vdW-DF2's tests of this slab with Cl, CO and an adatom, a finer k-mesh than the energies' moved an energy of adsorption by up to 0.02 eV (1.0%), a wider cell (where the site was the same) by 0.05 eV (2.3%), and more held layers by 0.06 eV (2.9%), where the percentages are of those energies' mean size.", "method": "Plane-wave PAW DFT in our DFT code. rev-vdW-DF2 made the structures and vibrations, from starts that learned potentials proposed, and r²SCAN+rVV10, optB88-vdW and RPBE are single points on those structures. optB88-vdW is close kin to rev-vdW-DF2, so their agreement shows little. RPBE has no dispersion, so it binds large fragments too weakly, to the slab and to each other. A star marks what is adsorbed. Energies are electronic, with no zero-point energy unless they say so. PET-MAD ran with D3 dispersion. The slab is Ir150, with its lowest 100 atoms held, in a cell of 1.61 nm² by 30 Å, with a dipole correction. Its k-mesh is 2×2 shifted for structures and 3×3 shifted for energies, which are extrapolated from a Gaussian smearing of 0.2 eV. Each energy had a search for lower electronic states. rev-vdW-DF2's also tested for a magnet, and the other methods have spin only where it found one. In a bond or a structure the slab's atoms are marked (s) and the layer's (l), and z is from the slab's highest atom under the layer alone. Atoms count as bonded within 1.22 times the sum of their covalent radii plus 0.1 Å, and hollows of different stacking aren't told apart. Wavenumbers are with the slab held still, so by the reduced mass the stretch of a bond to one of its atoms is too low, by up to about half where that atom is much the lighter. The layer is held still too, so the stretch of a heavy atom's bond to one of its light atoms can be several times too low. The layer's copies are spectators, and whatever the equation names is added to them. Every structure has that same count, which stay whole on the slab but are arranged anew, and its energy is taken against the layer alone, as its own search arranged it, which needn't be the lowest way. What is added can squeeze the spectators into the rest of a small cell, which can cost more than on a wide face at this coverage. Only a metal atom that is added, bare or in a complex, may bond to spectators, and not if one of its ligands is their like. Any other bond to one counts as another species, and so as another step. Whether such a layer would form, or last at a process's temperature, isn't tested here.", "the_layer_alone_in_rev-vdW-DF2": {"copies_by_their_bonds": {"C to 1 Ir (×5)": 3}}, "known_errors": ["Against 9 binding energies of H, O and small molecules on Ru, Rh and Ir, derived from measurements, the mean absolute error was 0.33 eV (29% of the mean size) in rev-vdW-DF2, 0.49 (43%) in r²SCAN+rVV10, 0.33 (29%) in optB88-vdW and 0.29 (25%) in RPBE. In rev-vdW-DF2, all of them were too strong. RPBE's error is mostly that of NH₃ and two alkanes, which it binds too weakly or not at all. In rev-vdW-DF2, 7 differences between them of over 0.2 eV (0.61 on average) were 25% off, and 100% had the right sign. So rev-vdW-DF2 missed our pass mark (0.2 eV and 25%, with differences under 50% off and 85% right in sign). Trends between faces are barely tested. No measured case had a halogen, a precursor or a large ligand, or was on Mo or a compound.", "That check is of clean faces. Among spectators only two values were checked, water's binding among O on Ru and CO's barrier to burning among O on Rh (with 0.44 of a layer, against the measured 0.5), and the mean absolute error was 0.18 eV (20% of the mean size) in rev-vdW-DF2, 0.33 (37%) in r²SCAN+rVV10, 0.18 (21%) in optB88-vdW and 0.27 (30%) in RPBE. These are too few for a pass.", "A lower arrangement may exist. A fragment that is no step's reactant has seldom had such a start.", "Of 161 random states and tops on covered faces, a search twice as long from another seed found one lower by over 0.1 eV for 29 (18%), by 1.12 eV at most, and only a higher one for 25. It found one for 1 of the 2 that had none.", "In 14 random cases with no spin in the narrower cells, VASP's r²SCAN+rVV10 gave the saddles' heights over their two ends within 0.008 eV of this program's on average (1.0% of their mean size), and 0.04 eV at worst."], "search": "The learned potential PET-MAD relaxed 56 starts, and then 32 changes to the lowest. Another learned potential relaxed the lowest again. DFT relaxed 4 of the proposed structures.", "reaction": "0.5 H2(g) → H*", "its_energy_eV": {"covered": {"rev-vdW-DF2": -0.36, "r²SCAN+rVV10": -0.43, "optB88-vdW": -0.34, "RPBE": -0.62, "range": "0.28 eV, 64% of their mean size (0.09 eV without RPBE)", "signs": "agree"}, "clean": {"rev-vdW-DF2": -0.5, "r²SCAN+rVV10": -0.62, "optB88-vdW": -0.47, "RPBE": -0.37}}, "rise_from_the_clean_face_eV": {"rev-vdW-DF2": 0.14, "r²SCAN+rVV10": 0.19, "optB88-vdW": 0.13, "RPBE": -0.25, "range": "0.44 eV, 248% of their mean size (0.06 eV without RPBE)", "signs": "differ, but only by RPBE's"}, "in_rev-vdW-DF2": {"bonded": "H to 1 Ir", "bonded_on_the_clean_face": "H to 1 Ir", "bonds_to_the_slab_Å": {"H1–Ir(s)": [1.6]}, "bader_charge_e": -0.1, "work_function_eV": {"the_layer_alone": 3.85, "with_it": 3.9}, "wavenumbers_cm-1": "401 451 2099", "to_the_nearest_spectators_Å": ["H1–H(l) 2.61", "H1–H(l) 3.81", "H1–H(l) 4.08"], "structure_Å": "H1 0.00 0.00 1.45; Ir(s) -0.02 0.01 -0.15; H(l) -1.37 -1.98 2.48; H(l) -3.40 1.35 2.51; H(l) -2.06 3.41 2.35"}, "notes": ["Some of the clean face's values are from a cell of another width."], "run_times": ["a search for a fragment's layers with the learned potential PET-MAD (262 atoms): 4,219 s on 16 vCPUs (AMD EPYC).", "anneals by molecular dynamics, and relaxations with a learned potential, and not DFT (198 atoms): 129 s on one shared H100.", "relaxations with a learned potential, and not DFT, 2 runs (198 to 199 atoms): 1 to 2 s each on one shared H100.", "rev-vdW-DF2 relaxation of a slab in our DFT code, 9 runs (198 to 199 atoms): 288 to 888 s each on 16 vCPUs (AMD EPYC, Intel Xeon).", "a run of our DFT code that needed more memory, 3 runs (198 to 199 atoms): 354 to 375 s each on 16 vCPUs (AMD EPYC, Intel Xeon).", "rev-vdW-DF2 single point on a slab in our DFT code, with a search for lower electronic states, 3 runs (198 to 199 atoms): 757 to 1,455 s each on 32 vCPUs (AMD EPYC, Intel Xeon).", "a search for a fragment's poses with the learned potential PET-MAD (151 atoms): 114 s on 16 vCPUs (AMD EPYC).", "a search for a fragment's poses among spectators with the learned potential PET-MAD (199 atoms): 496 s on 16 vCPUs (Intel Xeon).", "r²SCAN+rVV10 single point on a slab in our DFT code, with a search for lower electronic states, 2 runs (198 to 199 atoms): 1,107 to 2,225 s each on 16 vCPUs (AMD EPYC, Intel Xeon).", "optB88-vdW single point on a slab in our DFT code, with a search for lower electronic states, 2 runs (198 to 199 atoms): 340 to 457 s each on 16 vCPUs (AMD EPYC, Intel Xeon).", "RPBE single point on a slab in our DFT code, with a search for lower electronic states, 2 runs (198 to 199 atoms): 191 to 311 s each on 16 vCPUs (AMD EPYC).", "rev-vdW-DF2 single point on a slab in our DFT code, with a search for lower electronic states (198 atoms): 130 s on 16 vCPUs (AMD EPYC).", "rev-vdW-DF2 force constants of an adsorbate by finite differences in our DFT code (199 atoms): 449 s on 16 vCPUs (AMD EPYC)."]}